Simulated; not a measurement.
{"material": "P-3m1 SiTe₂(10-10) on Fd-3m TiW(111) [bcc (111)]", "family": "joints between two conductors", "design": {"substrate": "TiW", "film": "SiTe2", "fit": 1}, "method": "One abrupt interface between two stoichiometric slabs in vacuum, at 0 K, with the film strained to the substrate. Indices are on the axes of each space group's standard setting. Each crystal was relaxed beforehand in r²SCAN+rVV10 in VASP. The learned potential PET-MAD ranked its faces and endings, and with D3 chose the arrangement, and but for magnetic metals and some other magnets set the film's thinning and inner displacements and each slab's far face, which DFT holds as they are. r²SCAN+rVV10 in our DFT code (PAW, 480 eV, dipole correction) relaxed up to 6 Å on each side of the interface, and the same atoms of each slab alone, for up to three pairs of endings. The values are those of the pair with the highest work of separation less the cost of its two cuts, which is the potential's less what the bare slabs gain in DFT.", "check_against_measurements": {"summary": "The works were compared with published values for 30 pairs. The 6 pairs of solid elements, whose values rest on estimated surface energies, were 0.27 J/m² off (root mean square), but the 24 of a metal on a carbide, nitride or boride, mostly measured as liquid drops and then raised by 28% (the median by which the solid metals' calculated surface energies exceed their liquids' measured surface tensions), were 1.3 J/m² too high on average, and their differences hardly beat predicting none (1.15 against 1.26 J/m²). The work functions of 41 faces, nearly all of elements, were 0.31 eV off, and 0.11 eV too low on average. Works between other compounds, and the distance, are unchecked. About a fifth of the library was added after this comparison: most of its magnets, ordered alloys and semimetals, every crystal of over 24 atoms, and those with Pr, Nd or a noble gas.", "properties": {"work of separation": {"bar": "missed, with an error in a change of 1.18 J/m², against a bar of 0.45 and 1.44 for predicting no change", "least_change_taken_as_resolved": "1.45 J/m²"}, "contact potential": {"bar": "missed, with an error in a change of 0.41 eV, against a bar of 0.30 and 0.82 for predicting no change", "least_change_taken_as_resolved": "0.45 eV"}}}, "warnings": ["Under this face, TiW's ordered cell has planes with unlike shares of Ti and W, where a random alloy's are alike. So its bare levels and the values belong to this ordering and ending, and needn't be the alloy's.", "TiW is a small ordered cell, which stands for a crystal whose mixed atoms are usually disordered.", "Nothing tests how far the two crystals would react in time, or whether this interface could be grown. Other faces, endings or oxygen contents can give very different values."], "caution": "Some of these results are doubtful; see the notes after them.", "substrate": {"formula": "TiW", "space_group": "Fd-3m", "lattice_lengths_A": [6.341, 6.341, 6.341], "face": "(111)", "cells_in_the_ending": 1, "outer_planes_before_relaxing": "Ti, W at 0.9 Å, W at 1.8 Å, Ti at 2.7 Å", "on_the_relaxed_bare_face": "each element's outermost atom lies at a depth of 0.0 Å for Ti and 1.0 Å for W", "bare_work_function_eV": 3.26}, "film": {"formula": "SiTe2", "space_group": "P-3m1", "lattice_lengths_A": [3.786, 3.786, 6.783], "face": "(10-10)", "cells_in_the_ending": 1, "outer_planes_before_relaxing": "Te, Si at 1.1 Å, Te at 2.2 Å", "on_the_relaxed_bare_face": "each element's outermost atom lies at a depth of 0.0 Å for Te and 1.4 Å for Si", "note": "The lattice lengths are the unstrained crystal's, and the bare levels the strained film's.", "bare_work_function_eV": 4.34}, "fit": "2 cells of SiTe₂(10-10) on 3 of TiW(111), with [1-213] along [1-21], in 52.2 Å² and 72 atoms; the film is strained by +2.6% and −0.8% in the plane and −1.5% along its normal", "values": {"work_of_separation_J_per_m2": 3.6, "shortest_distance_across_A": 2.47, "contact_potential_eV": 1.08}, "standard_errors": {"work_of_separation_J_per_m2": 0.02, "contact_potential_eV": 0.1, "shortest_distance_across_A": 0.06}, "definitions": {"work_of_separation_J_per_m2": "The energy to part the interface into two relaxed slabs, with the film still strained.", "shortest_distance_across_A": "The shortest distance between an atom of the substrate and one of the film.", "contact_potential_eV": "The film's work function less the substrate's, on the bare faces that join.", "standard_errors": "Rough allowances for tied endings, a field in a slab, charge in r²SCAN's bands or a semimetal's gap on the k-mesh. They aren't statistical, and leave out the method's own error."}, "search": ["the learned potential PET-MAD, with D3's dispersion, relaxed 48 placings of 3 pairs of endings, and has a work of separation of 3.81 J/m² for this one", "TiW ends, before relaxing and in one cell of its face, in Ti, W at 0.9 Å, W at 1.8 Å, Ti at 2.7 Å", "SiTe₂ ends, before relaxing and in one cell of its face, in Te, Si at 1.1 Å, Te at 2.2 Å", "TiW's indices are on its ordered cell's axes, and its (111) is the (111) face of its parent bcc"], "other_endings": ["in the same DFT with TiW ending in Ti, Ti at 0.9 Å, W at 1.8 Å, W at 2.7 Å, which ranks 0.02 J/m² behind: contact potential +0.88 eV and work of separation 3.64 J/m², with a bare work function of 3.47 eV for TiW and Si–Ti nearest across (its joined cell's furthest atom, of Si, moved 2.42 Å; less sure, for a rearranged joined cell, a rearranged bare slab and a slab that may have changed form)", "in the same DFT with TiW ending in W, W at 0.9 Å, Ti at 1.8 Å, Ti at 2.7 Å, which ranks 0.88 J/m² behind: contact potential −0.11 eV and work of separation 2.96 J/m², with a bare work function of 4.46 eV for TiW and Si–W nearest across (its joined cell's furthest atom, of Te, moved 1.39 Å; less sure, for a rearranged joined cell, a rearranged bare slab, the start of a reaction or of mixing and a slab that may have changed form)", "another pair of endings ties with the first, in this ranking or in the potential's alone, so its values could have come first"], "bonding": "shortest distance across 2.47 Å (Si–Ti, the film's atom first); contacts within 1.17 times their covalent radii and 0.7 Å of both atoms' shortest: Si–Ti 7.7 per nm² at 2.47–2.88 Å, Si–W 5.7 per nm² at 2.52–2.67 Å, Te–Ti 15.3 per nm² at 2.65–2.97 Å, Te–W 11.5 per nm² at 2.80–3.03 Å", "structure": {"cell_A": [[0.0, 7.766, 0.0], [-6.726, -3.883, 0.0], [0.0, 0.0, 40.32]], "symbols": "Ti W W Ti Ti W W Ti Ti W W Ti Ti W W Ti Ti W W Ti Ti W W Ti Ti W W Ti Ti W W Ti Ti W W Ti Ti W W Ti Ti W W Ti Ti W W Ti Te Si Te Te Si Te Te Si Te Te Si Te Te Si Te Te Si Te Te Si Te Te Si Te", "substrate_atoms": 48, "positions_from_the_learned_potential_A": [[-4.48, -0.0, 6.53], [-2.24, 1.29, 7.52], [-4.48, 2.58, 8.22], [-4.48, -0.0, 9.19], [-2.24, 1.29, 10.14], [-4.48, 2.59, 11.03], [-4.48, 0.0, 11.94], [-2.24, 1.29, 12.85], [-4.48, 2.59, 13.77], [-4.48, 0.0, 14.68], [-2.25, 1.33, 15.6], [-4.5, 2.6, 16.57], [-4.5, 0.03, 17.48], [-2.26, 1.33, 18.35], [-4.54, 2.59, 19.33], [-2.42, 4.46, 20.31], [-6.72, 3.88, 6.53], [-4.48, 5.17, 7.52], [-6.72, -1.3, 8.22], [-6.73, 3.88, 9.19], [-4.48, 5.18, 10.14], [-0.0, 2.59, 11.03], [0.0, 0.0, 11.94], [-4.48, 5.18, 12.85], [0.0, 2.59, 13.77], [0.0, 0.0, 14.68], [-4.51, 5.16, 15.56], [-6.72, -1.31, 16.56], [-0.0, 0.0, 17.54], [-4.5, 5.17, 18.23], [-0.0, 2.53, 19.32], [-4.01, -0.45, 20.42], [-2.24, 3.88, 6.53], [-6.72, 1.29, 7.52], [-2.24, 6.47, 8.22], [-2.24, 3.88, 9.19], [-0.0, 5.18, 10.14], [-2.24, 6.47, 11.03], [-2.24, 3.88, 11.94], [-6.73, 1.29, 12.85], [-2.24, 6.47, 13.77], [-2.24, 3.88, 14.68], [-6.7, 1.28, 15.59], [-2.24, -1.29, 16.37], [-2.23, 3.85, 17.46], [-6.71, 1.26, 18.35], [-2.26, -1.3, 18.82], [-0.66, -0.37, 20.6], [-4.8, -1.79, 33.79], [-3.45, -0.24, 32.29], [-0.59, 3.99, 31.35], [-3.46, -1.51, 30.09], [-6.25, -1.01, 29.1], [-1.91, 3.28, 28.02], [-5.29, -2.43, 26.93], [-5.28, -0.06, 25.87], [-0.68, 3.55, 24.47], [-3.77, 5.05, 22.79], [-5.21, 4.76, 20.58], [-2.29, 1.94, 21.07], [-1.43, 0.15, 33.79], [-0.09, 1.7, 32.29], [-3.95, 2.05, 31.35], [-0.1, 0.43, 30.09], [-2.88, 0.93, 29.1], [-5.28, 1.34, 28.02], [-1.93, -0.49, 26.93], [-1.06, 1.73, 26.2], [-3.92, 1.38, 24.32], [-0.42, 7.31, 23.43], [-2.8, -0.38, 22.73], [-6.31, 0.88, 21.09]], "relaxed_positions_A": [[-4.48, -0.0, 6.53], [-2.24, 1.29, 7.52], [-4.48, 2.58, 8.22], [-4.48, -0.0, 9.19], [-2.24, 1.29, 10.14], [-4.48, 2.59, 11.03], [-4.48, 0.0, 11.94], [-2.24, 1.29, 12.85], [-4.48, 2.59, 13.77], [-4.48, 0.0, 14.68], [-2.24, 1.32, 15.6], [-4.49, 2.6, 16.56], [-4.49, 0.03, 17.47], [-2.25, 1.37, 18.34], [-4.53, 2.61, 19.32], [-2.38, 4.49, 20.32], [-6.72, 3.88, 6.53], [-4.48, 5.17, 7.52], [-6.72, -1.3, 8.22], [-6.73, 3.88, 9.19], [-4.48, 5.18, 10.14], [-0.0, 2.59, 11.03], [0.0, 0.0, 11.94], [-4.48, 5.18, 12.85], [0.0, 2.59, 13.77], [0.0, 0.0, 14.68], [-4.51, 5.16, 15.58], [-6.73, -1.3, 16.56], [-0.01, 0.0, 17.52], [-4.51, 5.16, 18.28], [-0.0, 2.55, 19.3], [-4.0, -0.32, 20.32], [-2.24, 3.88, 6.53], [-6.72, 1.29, 7.52], [-2.24, 6.47, 8.22], [-2.24, 3.88, 9.19], [-0.0, 5.18, 10.14], [-2.24, 6.47, 11.03], [-2.24, 3.88, 11.94], [-6.73, 1.29, 12.85], [-2.24, 6.47, 13.77], [-2.24, 3.88, 14.68], [-6.7, 1.28, 15.61], [-2.25, -1.29, 16.35], [-2.23, 3.88, 17.46], [-6.68, 1.27, 18.34], [-2.25, -1.28, 18.79], [-0.54, -0.28, 20.48], [-4.83, -2.02, 33.77], [-3.49, -0.47, 32.26], [-0.62, 3.76, 31.32], [-3.49, -1.74, 30.06], [-6.28, -1.24, 29.07], [-1.95, 3.06, 27.99], [-5.33, -2.66, 26.9], [-5.24, -0.27, 25.83], [-0.66, 3.43, 24.49], [-3.75, 4.9, 22.92], [-5.12, 4.82, 20.69], [-2.25, 1.95, 21.08], [-1.47, -0.08, 33.77], [-0.12, 1.47, 32.26], [-3.98, 1.82, 31.32], [-0.13, 0.2, 30.06], [-2.92, 0.7, 29.07], [-5.31, 1.12, 27.99], [-1.96, -0.72, 26.9], [-1.09, 1.5, 26.12], [-3.94, 1.26, 24.31], [-0.48, 7.3, 23.36], [-2.87, -0.51, 22.69], [-6.3, 0.9, 21.1]], "largest_force_eV_per_A": 0.058}, "notes_on_the_results": {"warnings": ["The joined cell has rearranged, moving an atom of Si in SiTe₂ by 2.8 Å, and another search could end elsewhere.", "The crystals have begun to react or mix, and the values include that. These atoms have lost at least half of their shortest bonds to their own crystal, and are bonded to the other: 1 Si of SiTe₂ (from Te to Ti) and 2 Te of SiTe₂ (from Si to Ti).", "Alone, the slab of SiTe₂ has rearranged, moving an atom of Te by 1.8 Å. Its bare levels are that slab's, and the work is measured against it.", "In the joined cell, through much of the slab of SiTe₂, some distances between neighbours have changed by about 0.5 Å beyond any strain, so it may no longer have the structure that is named."]}, "run_times": ["structure search with the learned potential PET-MAD and D3 (72 atoms): 209 s on 16 vCPUs (AMD EPYC).", "r²SCAN+rVV10 relaxation of a slab in our DFT code, 7 runs (24 to 72 atoms): 66 to 645 s each on 16 vCPUs (AMD EPYC).", "r²SCAN+rVV10 single point of a slab in our DFT code, 7 runs (24 to 72 atoms): 28 to 350 s each on 16 vCPUs (AMD EPYC)."]}